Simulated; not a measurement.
{"formula": "Tl2GeSe2S", "space_group": "C2/m", "property": "relaxed structure and formation energy", "method": {"name": "r²SCAN+rVV10", "program": "our DFT code"}, "notes": ["A learned potential took the relaxation's first steps, and DFT finished it. No distortion of lower symmetry was looked for, except any that an order of spins or orbitals brings, so the crystal may be unstable against one.", "The values with spin–orbit coupling rest on a further run, with no atom moved. All the others leave it out. In our tests on six compounds, our DFT code and VASP differed by 0.01 eV per atom on average in the coupling's effect on the formation energy.", "The hull is built from a list of measured and predicted phases of these elements, in the same method. Most of those were relaxed by a learned potential and then loosely by DFT, which in a few left the potential's cell as it was.", "Without spin–orbit coupling, which lowers free atoms of Tl, Pb, Bi and Po, the cohesive energy is too high.", "A label such as Tl1 counts that element's sites, in the structure's order.", "The gap in r²SCAN+rVV10 is typically 20 to 30% too narrow, by our tests."], "caution": "Some of these results are doubtful; see the notes after them.", "values": {"formation_energy_eV_per_atom": -0.461, "energy_above_hull_meV_per_atom": 0, "cohesive_energy_eV_per_atom": 3.34, "band_gap_eV": 1.41, "gap_is_direct": false, "least_direct_gap_eV": 1.73, "density_g_per_cm3": 6.58, "volume_Å3_per_atom": 28.25, "magnetic_order": "none", "formation_energy_with_spin_orbit_eV_per_atom": -0.414, "band_gap_with_spin_orbit_eV": 1.33, "least_direct_gap_with_spin_orbit_eV": 1.68, "dimensions_of_bonding": 3, "is_polar": false, "nearest_neighbours_Å": {"Ge–S": 2.27, "Ge–Se": 2.31, "Tl–Se": 3.1}, "neighbours": {"Tl1": "5 Se at 3.10 to 3.37 Å", "Tl2": "5 Se at 3.24 to 3.47 Å", "Ge": "2 S at 2.27 Å and 2 Se at 2.31 and 2.32 Å [GeS₂Se₂ tetrahedron, angles 96 to 116°]", "Se1": "1 Ge at 2.32 Å and 5 Tl at 3.10 to 3.40 Å", "Se2": "1 Ge at 2.31 Å and 5 Tl at 3.21 to 3.47 Å", "S": "2 Ge at 2.27 Å (84° apart)"}, "shortest_distances_of_other_pairs_Å": {"Ge–Ge": 3.05, "Tl–S": 3.56, "Tl–Ge": 3.7, "Tl–Tl": 3.86}, "lowest_mixture_of_other_formulas": [{"formula": "Tl2GeSe3", "space_group": "P-1", "share_of_atoms": 0.5, "formation_energy_eV_per_atom": -0.432, "structure_is_from": "the Materials Project"}, {"formula": "Tl2GeSeS2", "space_group": "P-1", "share_of_atoms": 0.5, "formation_energy_eV_per_atom": -0.482, "structure_is_from": "OQMD"}], "energy_above_that_mixture_meV_per_atom": -4}, "structure": {"cell": {"a": 12.69, "b": 6.692, "c": 9.441, "beta": 122.26}, "sites": [["Tl", "4i", 0.11, 0, 0.3883], ["Tl", "4i", 0.2902, 0, 0.1637], ["Ge", "4i", 0.3886, 0, 0.8196], ["Se", "4i", 0.1855, 0, 0.7598], ["Se", "4i", 0.4092, 0, 0.5907], ["S", "4g", 0, 0.2483, 0]], "relaxed_in": "r²SCAN+rVV10", "before_relaxation": {"source": "a calculated one from the Open Quantum Materials Database", "space_group": "C2/m", "cell": {"a": 13.302, "b": 6.846, "c": 9.773, "beta": 123.75}, "sites": [["Tl", "4i", 0.1076, 0, 0.3985], ["Tl", "4i", 0.305, 0, 0.174], ["Ge", "4i", 0.3874, 0, 0.8236], ["Se", "4i", 0.1911, 0, 0.769], ["Se", "4i", 0.3979, 0, 0.5916], ["S", "4g", 0, 0.2512, 0]]}}, "notes_on_the_results": {"notes": ["Through its 5 Se, Tl1 shares edges with 7 Tl and 1 Ge, and corners with 6 Tl (Tl–Se–Tl 70 to 175°) and 3 Ge. Through its 5 Se, Tl2 shares edges with 7 Tl, and corners with 6 Tl (Tl–Se–Tl 70 to 175°) and 5 Ge. Through its 2 Se and 2 S, Ge shares edges with 1 Tl and 1 Ge, and corners with 8 Tl.", "The formation energy is relative to hcp Tl, diamond Ge, trigonal Se and orthorhombic S₈.", "Another structure of this formula, one from OQMD in space group P-1, lies 2 meV per atom below the crystal, which counts as a tie, and has nearly the same volume.", "No moments survive from a start with parallel spins.", "The band gap is indirect, from a point near k = (0.25, 0.52, −0.08) to a point near k = (0.13, 0, −0.02). The least direct gap lies at a point near k = (0.4, 0, 0.3). Here k is in the reciprocal axes of the conventional cell."], "on_the_method": {"known_error": "On compounds with a large volume per atom in our tests, it missed measured formation enthalpies by 0.06 eV per atom and volumes by 1.7% on average. Its competing phases and elements may have used any of our builds. Put on one zero, their energies agreed within 0.13 meV per atom in nine of ten, but about one magnetic run in fifty ended in another state."}}, "run_times": {"relaxation_and_ground_state": ["The learned potential PET-MAD, first guess at the structure, which DFT may not use (12 atoms): 15 s on 4 vCPUs (Intel Xeon).", "Our DFT code, r²SCAN+rVV10 single point, 2 runs (12 atoms): 15 s (18 k-points) and 30 s (30 k-points, spin-polarised) on 4 vCPUs (Intel Xeon).", "Our DFT code, r²SCAN+rVV10 relaxation, 2 runs (12 atoms): 16 s (120 k-points, 2 steps) and 23 s (30 k-points, 8 steps) on 16 vCPUs (Intel Xeon).", "Our DFT code, r²SCAN+rVV10 single point with band energies, 3 runs (12 atoms, 30 k-points): from 6 s (bands at 37 k-points) to 14 s (bands at 76 k-points) on 16 vCPUs, summing to 31 s.", "Our DFT code, r²SCAN+rVV10+SOC single point with band energies (12 atoms, 18 k-points, bands at 15 k-points): 7 s on 16 vCPUs (AMD EPYC).", "Together these used 25 vCPU-minutes."]}}